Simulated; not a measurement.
{"formula": "PuBr3", "space_group": "C2/m", "property": "magnetic ground state among collinear orders", "method": {"name": "r²SCAN+rVV10", "program": "dft", "known_error": "On compounds of Ce, Yb and the actinides in our tests, it told rightly whether a magnet has a net moment or is an antiferromagnet in 29 of 41, and gave moments to 30 of 43 that have no magnetic order."}, "notes": ["The moments are spins alone, and a site's is that within a sphere whose radius is about 0.4 of its atom's shortest bond.", "A label such as Br2 counts that element's sites, in the structure's order.", "The values with spin–orbit coupling rest on a further run, with no atom moved and the spins started along c. All the others leave it out.", "A partly filled 5f shell has several states in r²SCAN, and a calculation can end in one that is up to 0.1 eV per atom above the lowest, with another gap and another ranking of the magnetic orders.", "The moments on plutonium are the spins alone, without the orbital moment, which opposes the spin and is usually as large or larger. The real moments on plutonium, and their order, may be quite different, or they may vanish. With five 5f electrons plutonium's real moment is about 1 μB at most, and with six it is zero, so a larger spin here doesn't mean a larger real moment.", "r²SCAN puts the filled 5f levels of plutonium too high and the empty ones too low, so the real gap may be much wider than r²SCAN's, as it was by 1.5 to 2 eV in our tests of three dioxides.", "The ground state's two gaps alone don't show whether spin–orbit coupling has inverted the bands."], "caution": "Some of these results are doubtful; see the notes after them.", "structure": {"cell": {"a": 12.681, "b": 4.083, "c": 9.132, "beta": 90.47}, "sites": [["Pu", "4i", 0.2405, 0, 0.2483], ["Br", "4i", 0.1454, 0, 0.5661], ["Br", "4i", 0.1461, 0, 0.9335], ["Br", "4i", 0.4211, 0, 0.7497]], "relaxed_in": "r²SCAN+rVV10", "starting_structure": "a calculated one from the Materials Project"}, "values": {"magnetic_order": "ferromagnetic", "kind_of_order_is_decided_in_this_method": false, "net_moment_μB_per_formula_unit": 5.0, "magnetisation_T": 0.49, "site_moments_μB": {"Pu": 4.8, "Br2": -0.04, "Br3": -0.04}, "with_spin_orbit": {"sizes_of_spin_moments_μB": {"Pu": 4.64}, "net_spin_moment_μB_per_formula_unit": 4.85}, "without_it_on_the_same_k_points": {"sizes_of_spin_moments_μB": {"Pu": 4.8}, "net_spin_moment_μB_per_formula_unit": 5.0}}, "ground_state": {"method": "r²SCAN+rVV10", "program": "dft", "energy_above_hull_meV_per_atom": 0}, "notes_on_the_results": {"notes": ["By their coarse meshes of k-points, the list's energies can be several meV off.", "The magnetic order is undecided, since the lowest states are too close to rank with confidence. One of them has opposed spins and no net moment, and the values are for another.", "This is the lowest state found from ten collinear starts. The list's distances and energies, per Pu, are from rougher runs with fewer k-points, on the structure relaxed from parallel spins. With the two compared states relaxed and with the full k-points, the best other state lies 0.5 meV per Pu higher. The gap depends on the order: in r²SCAN+rVV10 and on the same k-points, another state, with opposed spins and no net moment, has a gap that is 0.05 eV wider. The list leaves out further states, from +2.8 up."]}}